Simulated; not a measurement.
{"formula": "C17H14O6S", "space_group": "P-1", "property": "band gap", "method": {"name": "HSE06, without phonons or spin–orbit coupling, but for the values that name the coupling", "program": "dft", "known_error": ""}, "notes": ["Coordinates of k are in the reciprocal axes of the conventional cell."], "structure": {"cell": {"a": 7.722, "b": 9.011, "c": 10.79, "alpha": 98.33, "beta": 93.27, "gamma": 92.82}, "sites": [["C", "2i", 0.0159, 0.2449, 0.0965], ["C", "2i", 0.0744, 0.5103, 0.8219], ["C", "2i", 0.0872, 0.5542, 0.155], ["C", "2i", 0.1117, 0.6652, 0.8542], ["C", "2i", 0.1399, 0.0599, 0.6809], ["C", "2i", 0.1775, 0.3098, 0.0772], ["C", "2i", 0.2002, 0.9625, 0.5701], ["C", "2i", 0.2129, 0.4653, 0.1046], ["C", "2i", 0.1946, 0.8106, 0.5637], ["C", "2i", 0.2739, 0.1829, 0.4601], ["C", "2i", 0.2672, 0.0283, 0.467], ["C", "2i", 0.2618, 0.713, 0.4628], ["C", "2i", 0.3349, 0.2382, 0.3568], ["C", "2i", 0.3245, 0.9315, 0.3655], ["C", "2i", 0.3554, 0.4728, 0.7495], ["C", "2i", 0.3896, 0.137, 0.2587], ["C", "2i", 0.3848, 0.9838, 0.26], ["H", "2i", 0.0116, 0.875, 0.9282], ["H", "2i", 0.0508, 0.141, 0.6527], ["H", "2i", 0.077, 0.993, 0.7437], ["H", "2i", 0.1105, 0.6749, 0.176], ["H", "2i", 0.1412, 0.7558, 0.637], ["H", "2i", 0.2385, 0.7162, 0.8432], ["H", "2i", 0.2294, 0.2607, 0.5363], ["H", "2i", 0.25, 0.1259, 0.7335], ["H", "2i", 0.3395, 0.3576, 0.3525], ["H", "2i", 0.3363, 0.5163, 0.085], ["H", "2i", 0.3471, 0.5448, 0.6765], ["H", "2i", 0.4163, 0.5349, 0.8365], ["H", "2i", 0.4301, 0.3767, 0.7187], ["H", "2i", 0.4276, 0.9068, 0.1827], ["O", "2i", 0.1863, 0.4134, 0.7708], ["O", "2i", 0.2747, 0.0457, 0.985], ["O", "2i", 0.2703, 0.5781, 0.4546], ["O", "2i", 0.3244, 0.7804, 0.365], ["O", "2i", 0.4618, 0.1948, 0.1589], ["O", "2i", 0.4605, 0.2706, 0.9569], ["S", "2i", 0.3432, 0.1959, 0.0293]], "relaxed_in": "r²SCAN+rVV10", "starting_structure": "a measured one from the Crystallography Open Database"}, "values": {"band_gap_eV": 3.55, "gap_type": "indirect", "valence_top_at": "zone-boundary point k = (0.5, 0, 0)", "conduction_bottom_at": "zone-boundary point k = (0.5, −0.5, 0)", "least_direct_gap_eV": 3.6, "least_direct_gap_at": "zone-boundary point k = (0.5, −0.5, 0)", "band_gap_with_spin_orbit_eV": 3.55}, "ground_state": {"method": "r²SCAN+rVV10", "program": "dft", "energy_above_hull_meV_per_atom": 247, "band_gap_eV": 2.82, "magnetic_order": "none"}, "notes_on_the_results": {"notes": ["Spin–orbit coupling doesn't change the gap in r²SCAN on this structure, and so is taken not to change HSE06's.", "The remaining notes are on the crystal's structure and ground state.", "Its volume ends 7% smaller than in the measured structure from which it began. The calculation leaves out thermal and zero-point expansion."]}, "run_times": {"this_property": ["HSE06 single point with band energies (76 atoms, 12 k-points, bands at 7 k-points): 48 s on 32 vCPUs (Intel Xeon).", "r²SCAN single point, 2 runs (76 atoms): 20 s (18 k-points) and 32 s (60 k-points) on 16 vCPUs (Intel Xeon).", "r²SCAN single point with band energies, 3 runs (76 atoms, 18 k-points): from 23 s (bands at 15 k-points) to 59 s (bands at 65 k-points) on 16 vCPUs (Intel Xeon), summing to 2.0 min.", "r²SCAN+SOC single point with band energies (76 atoms, 18 k-points, with a search for the band edges over many further k-points): 30 s on 16 vCPUs (AMD EPYC).", "Together these used 80 vCPU-minutes.", "Of these, the runs added for a study of the band edges with spin–orbit coupling (methods run: r²SCAN, r²SCAN+SOC) used 54 vCPU-minutes.", "A calculation may also rest on runs that weren't added for it."]}}